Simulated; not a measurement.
{"formula": "SrSnTeO6", "space_group": "P312", "property": "Pockels effect", "method": {"name": "r²SCAN perturbation theory for χ⁽²⁾, the Raman tensors, the Born charges and the vibrations at Γ, in a clamped cell at 0 K and at low optical frequency", "program": "The DFT code, with our own scripts for combining those by Veithen, Gonze and Ghosez's formula", "known_error": "In our tests on ten bulk crystals with gaps over 1.5 eV in r²SCAN, a main entry was typically 16% from the measured one and 0.6 to 1.3 times it, but three or four times off against films of AlN and GaN, and other entries were rougher."}, "notes": ["r is in Voigt's notation, with x along a and z along c. Symmetry gives the entries that aren't listed, and all change sign in the inverted crystal.", "Each largest value is over all polarisations of the light and directions of the field. The field's sense, which isn't given, is the one that makes r positive, and its parts' signs follow that.", "A field E changes the refractive index n by −n³rE/2.", "A direction in square brackets is a lattice vector's.", "The values leave out spin–orbit coupling.", "The remaining notes are on the crystal's structure and ground state.", "The gap in r²SCAN is typically 20 to 30% too narrow, by our tests."], "structure": {"cell": {"a": 5.319, "c": 5.368}, "sites": [["Sr", "1a", 0, 0, 0], ["Sn", "1d", "1/3", "2/3", 0.5], ["Te", "1f", "2/3", "1/3", 0.5], ["O", "6l", 0.3847, 0.0186, 0.705]], "relaxed_in": "r²SCAN", "starting_structure": "a calculated one, made by putting other elements into a structure from the Materials Project or the Crystallography Open Database and relaxing it with the learned potential PET-OMat"}, "values": {"largest_r_pm_per_V": 0.12, "largest_n3r_pm_per_V": 0.74, "largest_n3r_over_the_permittivity_along_the_field_pm_per_V": 0.08, "of_the_largest_r": {"light_polarised": "at θ = 78° from z and φ = 60° from x", "field": "along [1 −1 0]", "electrons_part_pm_per_V": 0.16, "ions_part_pm_per_V": -0.04, "clamped_permittivity_along_the_field": 9.54, "vibrations_that_give_most": [{"frequency_cm-1": 288, "part_pm_per_V": -0.34, "kinetic_energy": "51% on O and 42% on Sn"}, {"frequency_cm-1": 527, "part_pm_per_V": 0.29, "kinetic_energy": "88% on O"}, {"frequency_cm-1": 210, "part_pm_per_V": 0.23, "kinetic_energy": "92% on O"}]}, "r_pm_per_V": {"r22": -0.11, "r41": 0.02}, "electrons_parts_pm_per_V": {"r22": -0.17, "r41": 0.0}, "ions_parts_pm_per_V": {"r22": 0.06, "r41": 0.02}, "refractive_indices_for_light_polarised": {"across c": 1.851, "along c": 1.687}}, "ground_state": {"method": "r²SCAN", "program": "dft", "energy_above_hull_meV_per_atom": 0, "magnetic_order": "none"}, "notes_on_the_results": {"notes": ["The electrons' response keeps r²SCAN's own gap, which is about 3.5 eV on its k-mesh, though a mesh can miss the band edges. The cell is clamped, as above its acoustic resonances, so the part that a piezoelectric strain adds is left out.", "The product n³r is largest for about the same light and field as r.", "The ratio of n³r to the clamped permittivity along the field is largest for about the same light and field as r."]}, "run_times": {"this_property": ["r²SCAN DFPT Raman tensors and χ⁽²⁾ with their ground state (9 atoms, 3×3×3 k-mesh, 100-point k-mesh for the density and further k-points of its own for the field's response): 28 s on 16 vCPUs (AMD EPYC).", "r²SCAN DFPT Γ-point phonons, permittivity and Born charges with their ground state (9 atoms, 81 k-points, further k-points of its own for the field's response): 53 s on 4 vCPUs (Intel Xeon 6975P-C).", "Together these used 11 vCPU-minutes."]}}